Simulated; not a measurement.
{"fragment": "C2H4", "formula": "C2H4", "face": "β-Mo₂N(001)", "about": "Part of a network of reactions for the thermal atomic layer deposition of Mo2N on itself. The slab was cut from the crystal at rev-vdW-DF2's lattice (a = 4.244, c = 7.987 Å), and is 10.3 Å thick, with its lowest 67% of atoms held and Mo and N outermost. In rev-vdW-DF2 it had the lowest surface energy of 12 endings with the film's own formula, of 8 low-index faces that aren't polar, each in its smallest cell. In rev-vdW-DF2's tests of this slab with Cl, CO and an adatom, a finer k-mesh than the energies' moved an energy of adsorption by up to 0.03 eV (1.3%), a wider cell (where the site was the same) by 0.01 eV (0.4%), and more held layers by 0.01 eV (0.6%), where the percentages are of those energies' mean size. In rev-vdW-DF2 3.5% of the bulk crystal's phonon modes are imaginary, down to 125i cm⁻¹, so it may distort, though this slab didn't. By that functional's static energies this ending would take up more N wherever the film is stable, so a lone fragment here binds to a face that would probably be partly covered. Vibrations are taken on a rigid slab, so by the reduced mass the stretch of a bond to one of its N, other than H's, can be a quarter or more too low. The film is taken to be this form of the crystal, though it may grow in another, or be amorphous.", "method": "Plane-wave PAW DFT. rev-vdW-DF2 made the structures and vibrations, from starts that learned potentials proposed, and r²SCAN+rVV10, optB88-vdW and RPBE are single points on those structures. optB88-vdW is close kin to rev-vdW-DF2, so their agreement shows little, and RPBE has no dispersion, so it binds large fragments too weakly. A star marks what is adsorbed. Each fragment is alone in its cell on a clean face, where a film that grows is crowded and rough. Energies are electronic, with no zero-point energy unless they say so. The slab is Mo72N36, with its lowest 72 atoms held, in a cell of 1.08 nm² by 25 Å, with a dipole correction. Its k-mesh is 2×2 shifted for structures and 3×3 shifted for energies, which are extrapolated from a Gaussian smearing of 0.2 eV. Each energy had a search for lower electronic states. rev-vdW-DF2's also tested for a magnet, and the other methods have spin only where it found one. Free molecules and solids were relaxed in rev-vdW-DF2 too, in cells and meshes of their own, and each method has one cutoff for them and the slab. Atoms count as bonded within 1.22 times the sum of their covalent radii plus 0.1 Å, and hollows of different stacking aren't told apart. Wavenumbers are with the slab held still, so by the reduced mass the stretch of a bond to one of its atoms is too low, by up to about half where that atom is much the lighter.", "search": "The learned potential PET-MAD relaxed 40 starts, which were made by docking it at random sites. It then tried 16 changes to the lowest. Another learned potential relaxed 96 more starts. DFT relaxed 4 of the proposed structures.", "known_errors": ["Against 9 binding energies of H, O and small molecules on Ru, Rh and Ir, derived from measurements, the mean absolute error was 0.33 eV (29% of the mean size) in rev-vdW-DF2, 0.49 (43%) in r²SCAN+rVV10, 0.33 (29%) in optB88-vdW and 0.29 (25%) in RPBE. In rev-vdW-DF2, all of them were too strong. RPBE's error is mostly that of NH₃ and two alkanes, which it binds too weakly or not at all. In rev-vdW-DF2, 7 differences between them of over 0.2 eV (0.61 on average) were 25% off, and 100% had the right sign. So rev-vdW-DF2 missed our pass mark (0.2 eV and 25%, with differences under 50% off and 85% right in sign). Trends between faces are barely tested. No measured case had a halogen, a precursor or a large ligand, or was on Mo or a compound.", "A random 75 early fragments were searched again, about three times as hard and from another seed. In rev-vdW-DF2 that found a state over 0.1 eV lower (3% of a mean formation energy) in 6 of them, by at most 0.8 eV. The larger ones among them had had about 50 to 65 starts on PET-MAD, where later ones have 112."], "adsorption_energy_eV": {"reaction": "C2H4(g) → C2H4*", "rev-vdW-DF2": -1.53, "r²SCAN+rVV10": -1.69, "optB88-vdW": -1.41, "RPBE": -0.49, "range": "1.20 eV, 94% of their mean size (0.28 eV without RPBE)", "signs": "agree"}, "formation_energy_eV": {"reaction": "2 CH4(g) → C2H4* + 2 H2(g)", "rev-vdW-DF2": 0.83, "r²SCAN+rVV10": 0.93, "optB88-vdW": 0.9, "RPBE": 1.93, "range": "1.10 eV, 96% of their mean size (0.10 eV without RPBE)", "signs": "agree"}, "desorption": {"about": "Whole, by detailed balance with an ideal gas, assuming that every collision sticks with no barrier, on 15 sites a nm². It may react sooner. The adsorbate's atoms vibrate harmonically on a rigid slab, with imaginary modes and those under 50 cm⁻¹ raised to that, which understates the entropy of what is loosely bound.", "°C": [200, 300, 400], "rev-vdW-DF2_zero_point_change_on_adsorbing_eV": -0.06, "free_energy_of_adsorption_at_10_Pa_eV": {"rev-vdW-DF2": [-0.38, -0.13, 0.12], "r²SCAN+rVV10": [-0.55, -0.3, -0.05], "optB88-vdW": [-0.27, -0.02, 0.23], "RPBE": [0.65, 0.9, 1.15]}, "log10_rate_constant_per_s": {"rev-vdW-DF2": [0.1, 3.0, 5.0], "r²SCAN+rVV10": [-1.6, 1.5, 3.8], "optB88-vdW": [1.3, 4.0, 5.8], "RPBE": [11.1, 12.1, 12.7], "range": [12.7, 10.6, 8.9], "range_without_RPBE": [2.9, 2.5, 2.0]}}, "in_rev-vdW-DF2": {"bonded": "C to 2 Mo (×2); H to 1 Mo (×2)", "bonds_to_the_slab_Å": {"C1–Mo(s)": [2.27, 2.41], "H2–Mo(s)": [2.14], "C4–Mo(s)": [2.27, 2.4], "H6–Mo(s)": [2.14]}, "own_bonds_Å": {"C1–H2": 1.14, "C1–H3": 1.12, "C1–C4": 1.48, "C4–H5": 1.12, "C4–H6": 1.14}, "bader_charge_e": -0.73, "bader_charges_e": {"C1": -0.35, "H2": -0.04, "H3": 0.02, "C4": -0.35, "H5": 0.02, "H6": -0.03}, "work_function_eV": {"clean": 4.15, "with_it": 3.93}, "d_band_centre_of_the_bonded_atoms_when_clean_eV": -0.3, "largest_move_of_a_slab_atom_Å": 0.12, "wavenumbers_cm-1": "212 247 290 296 342 364 416 889 956 1048 1059 1131 1338 1368 2550 2572 2793 2803", "poses_and_their_eV_above_it_on_the_structures_mesh": [["C to 2 Mo (×2); H to 1 Mo (×2)", 0.0], ["C to 2 Mo; H to 1 Mo; C to 1 Mo", 0.03], ["C to 1 Mo; C to 2 Mo; H to 1 Mo", 0.07], ["C to 2 Mo; H to 1 Mo; C to 1 Mo", 0.07]], "structure_Å": "C1 0.00 0.00 1.45; H2 0.51 0.97 1.75; H3 0.48 -0.73 2.14; C4 -1.48 0.09 1.44; H5 -1.96 0.83 2.13; H6 -1.99 -0.88 1.76; Mo(s) 0.72 1.47 -0.32; Mo(s) 0.72 -1.36 -0.23; Mo(s) -2.20 -1.38 -0.32; Mo(s) -2.20 1.45 -0.23"}, "run_times": ["a search for a fragment's poses with the learned potential PET-MAD (114 atoms): 258 s on 16 vCPUs (Intel Xeon).", "relaxations with a learned potential, and not DFT (114 atoms): 10 s on one shared H100.", "rev-vdW-DF2 relaxation of a slab, 5 runs (108 to 114 atoms): 56 to 349 s each on 16 vCPUs (AMD EPYC, Intel Xeon).", "rev-vdW-DF2 single point on a slab, with a search for lower electronic states, 4 runs (108 to 114 atoms): 35 to 595 s each on 16 vCPUs (AMD EPYC, Intel Xeon).", "r²SCAN+rVV10 single point on a slab, with a search for lower electronic states, 2 runs (108 to 114 atoms): 332 to 445 s each on 16 vCPUs (Intel Xeon).", "optB88-vdW single point on a slab, with a search for lower electronic states, 2 runs (108 to 114 atoms): 92 to 247 s each on 16 vCPUs (Intel Xeon).", "RPBE single point on a slab, with a search for lower electronic states, 2 runs (108 to 114 atoms): 119 to 180 s each on 16 vCPUs (Intel Xeon).", "rev-vdW-DF2 force constants of an adsorbate by finite differences in the DFT code (114 atoms): 656 s on 16 vCPUs (AMD EPYC)."]}